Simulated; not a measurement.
{"formula": "NiSb2O6", "space_group": "P321", "property": "effective masses", "method": {"name": "r²SCAN+U without spin–orbit coupling or phonons, as the bare bands' conductivity masses, averaged over each edge's carriers at 300 K", "program": "The DFT code and BoltzTraP2 26.3.1"}, "notes": ["A carrier's mass is the harmonic mean over directions.", "The distance to the next band is the least at one k-point, among the states within 0.1 eV of the edge.", "A density-of-states mass is that of one band with both spins which would hold as many carriers.", "The moments are held in their order, which a real crystal may have lost at 300 K. Another order, even of nearly the same energy, can halve or double a heavy mass.", "These masses can depend strongly on the U, and with the same U two codes differed by a quarter in one of our tests. Real carriers in such a crystal may hop as small polarons, which are left out.", "Coordinates of k are in the reciprocal axes of the conventional cell.", "The remaining notes are on the crystal's structure and ground state.", "In our tests on oxides of divalent Mn or Ni, the gap in r²SCAN with a U was mostly too narrow, by up to 1.8 eV.", "r²SCAN+U can choose the wrong magnetic order, or give one to a crystal that really has none."], "caution": "Some of these results are doubtful; see the notes after them.", "values": {"electron_mass_mₑ": 0.24, "electron_masses_by_direction_mₑ": {"in the ab plane": 0.25, "along c": 0.23}, "electron_density_of_states_mass_mₑ": 0.19, "effective_density_of_conduction_states_at_300_K_per_cm3": 2.1e+18, "conduction_bottom_at": "Γ", "distance_to_the_next_conduction_band_of_its_spin_eV": 3.06, "distance_to_the_conduction_bottom_of_the_other_spin_eV": 0.02, "hole_mass_mₑ": 11, "hole_masses_by_direction_mₑ": {"in the ab plane": 8.1, "along c": 26}, "hole_density_of_states_mass_mₑ": 9.1, "effective_density_of_valence_states_at_300_K_per_cm3": 6.9e+20, "valence_top_at": "near k = (0, 0, 0.1)", "distance_to_the_next_valence_band_of_its_spin_eV": 0.0, "distance_to_the_valence_top_of_the_other_spin_eV": 0.08}, "structure": {"cell": {"a": 8.682, "c": 4.467}, "sites": [["Ni", "1a", 0, 0, 0], ["Ni", "2d", "1/3", "2/3", 0.4962], ["Sb", "3e", 0.3512, 0, 0], ["Sb", "3f", 0.6855, 0, 0.5], ["O", "6g", 0.1047, 0.2274, 0.2372], ["O", "6g", 0.1059, 0.5659, 0.2543], ["O", "6g", 0.2163, 0.439, 0.7389]], "relaxed_in": "r²SCAN+U (U = 2.4 eV on Ni)", "starting_structure": "a calculated one from the Alexandria database"}, "ground_state": {"method": "r²SCAN+U", "program": "dft", "energy_above_hull_meV_per_atom": 60, "magnetic_order": "ferrimagnetic", "kind_of_order_is_decided_in_this_method": false}, "notes_on_the_results": {"notes": ["The gap of these bands, 0.92 eV, is well under HSE06's, 1.80, but HSE06 can overstate the gaps of such compounds, so either may be the nearer.", "The remaining notes are on the crystal's structure and ground state.", "The crystal lies 60 meV per atom above another structure of this formula, one from the Materials Project in space group P4_2/mnm.", "The magnetic order is undecided, since the lowest states are too close to rank with confidence."], "on_the_method": {"known_error": "We have no test on magnets or on bands as narrow as its holes', whose masses depend strongly on the functional and the U, and whose real carriers often hop as small polarons."}}, "run_times": {"this_property": ["r²SCAN+U single point with band energies, 6 runs (27 atoms, 180 k-points, spin-polarised): from 53 s (bands at 44 k-points) to 3.2 min (bands at 320 k-points) on 16 vCPUs, summing to 12 min.", "BoltzTraP2, band interpolation and Boltzmann transport (27 atoms, 11 bands, 565 irreducible k-points): 25 s on 4 vCPUs (Intel Xeon).", "Together these used 3.3 vCPU-hours."]}}